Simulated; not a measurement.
{"formula": "CaAg2ZnF8", "space_group": "P-1", "property": "Bader charges", "method": {"name": "r²SCAN, with Bader's analysis of the density", "program": "our DFT code", "known_error": "In our tests on over 100 crystals, our DFT code's and VASP's mean charges of an element differed by 0.01 e in the median, and by about 0.3 e at most, in perchlorates, where our DFT code's match a calculation with all the electrons."}, "notes": ["A Bader charge is not an oxidation state: in a salt it's usually smaller, and in an alloy it also counts how the atoms share the space.", "Our own script averages the atoms' charges, and gives any maximum of the density on a bond between two like atoms of a non-metal or metalloid to those atoms.", "The remaining notes are on the crystal's structure and ground state.", "r²SCAN can choose the wrong magnetic order, or give one to a crystal that really has none."], "caution": "The crystal's structure or ground state is in some doubt; see the notes after the results.", "structure": {"cell": {"a": 4.953, "b": 4.991, "c": 6.961, "alpha": 85.97, "beta": 86.69, "gamma": 87.41}, "sites": [["Ag", "2i", 0.4889, 0.4889, 0.2632], ["Ca", "1a", 0, 0, 0], ["Zn", "1b", 0, 0, 0.5], ["F", "2i", 0.1821, 0.8012, 0.732], ["F", "2i", 0.1847, 0.8038, 0.2732], ["F", "2i", 0.2843, 0.267, 0.4855], ["F", "2i", 0.3189, 0.2993, 0.9709]], "relaxed_in": "r²SCAN", "starting_structure": "a calculated one from the Alexandria database"}, "values": {"mean_charges_e": {"Ag": 1.28, "Ca": 1.7, "Zn": 1.55, "F": -0.72}, "mean_basin_volumes_Å3": {"Ag": 15.6, "Ca": 12.2, "Zn": 8.7, "F": 14.9}}, "ground_state": {"method": "r²SCAN", "program": "our DFT code", "energy_above_hull_meV_per_atom": 57, "magnetic_order": "antiferromagnetic"}, "notes_on_the_results": {"notes": ["The remaining notes are on the crystal's structure and ground state.", "Without a U, the gap in r²SCAN of a compound with moments on an open d shell can be several times too narrow."]}, "run_times": {"this_property": ["Our DFT code, r²SCAN single point with Bader charges (24 atoms, 120 k-points, spin-polarised): 77 s on 16 vCPUs (AMD EPYC)."]}}